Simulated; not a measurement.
{"series": "Core levels of the products of the adsorption of the compounds MF3 on bare monoclinic HfO₂(-111)", "what_changes": "the central atom M", "about": "These values are gathered from the members' own records, and the series may have further members that aren't given here. A pair of members is compared in the methods that have both. The methods disagree on it if two put it in opposite orders, each by more than any stated margin, and it's otherwise too close to tell if one is within that margin. Signs are counted likewise. A percentage is null where the mean size is within the margin. Agreement between methods doesn't show that they're right.", "quantities": [{"quantity": "F 1s binding energy from the clean face's vacuum level, in eV", "methods_and_checks": ["Plane-wave PAW DFT in VASP 6.6.1, as the difference of total energies with and without a core hole, corrected on a surface for the hole's periodic images. Each functional takes the same structure, which r²SCAN+rVV10 in our DFT code relaxed, mostly from a learned potential's proposal. Each element's binding energies are tied to one measured line, so the functionals' agreement on their size shows little, and it's their changes between members that test them. The runs have a frozen core, and on our test molecules r²SCAN's 2p shifts of Al, Si, P and S were on average 6 to 7% larger than all-electron PySCF's, by up to 0.6 eV, and some metals' were off by as large a share or more. A small shift whose initial- and final-state parts nearly cancel can be off by a larger one. A member with unlike atoms of an element gives the sort that its note names. Unless the quantity names an element, that atom can be of another element from one member to the next, as the one that binds comes first. Outside metals each face has its own zero, its vacuum level, so a change of binding energy between faces includes that of their potentials, and spectra wouldn't show it as it stands. Members can differ in their site and coverage, and their own records have the known errors."], "members": [{"member": "NF3", "note": "1s of F, bonded to 2 Hf of the surface; its sort is unchecked against measurements", "r²SCAN": 690.41, "HSE06": 690.37, "PBEsol": 690.39}, {"member": "ClF3", "note": "1s of F, bonded to 3 Hf of the surface; its sort is unchecked against measurements", "r²SCAN": 690.76, "HSE06": 690.69, "PBEsol": 690.7}], "agreement": {"margin": 0.1, "all methods": {"on_each_member's_sign": {"agree": 2, "disagree": 0}, "on_each_pair's_order": {"agree": 1, "disagree": 0}}, "HSE06 against r²SCAN": {"on_each_member's_sign": {"agree": 2, "disagree": 0}, "on_each_pair's_order": {"agree": 1, "disagree": 0}, "mean_difference": -0.055, "mean_absolute_difference_as_percent_of_the_mean_size": 0.0, "mean_absolute_difference_in_changes_between_members_as_percent_of_their_mean_size": 8.6}, "PBEsol against r²SCAN": {"on_each_member's_sign": {"agree": 2, "disagree": 0}, "on_each_pair's_order": {"agree": 1, "disagree": 0}, "mean_difference": -0.04, "mean_absolute_difference_as_percent_of_the_mean_size": 0.0, "mean_absolute_difference_in_changes_between_members_as_percent_of_their_mean_size": 11.4}}}, {"quantity": "shift from the substrate's own line, of a surface atom that the species has changed, in eV", "methods_and_checks": ["Plane-wave PAW DFT in VASP 6.6.1, as the difference of total energies with and without a core hole, corrected on a surface for the hole's periodic images. Each functional takes the same structure, which r²SCAN+rVV10 in our DFT code relaxed, mostly from a learned potential's proposal. Each element's binding energies are tied to one measured line, so the functionals' agreement on their size shows little, and it's their changes between members that test them. The runs have a frozen core, and on our test molecules r²SCAN's 2p shifts of Al, Si, P and S were on average 6 to 7% larger than all-electron PySCF's, by up to 0.6 eV, and some metals' were off by as large a share or more. A small shift whose initial- and final-state parts nearly cancel can be off by a larger one. A member with unlike atoms of an element gives the sort that its note names. Unless the quantity names an element, that atom can be of another element from one member to the next, as the one that binds comes first. Outside metals each face has its own zero, its vacuum level, so a change of binding energy between faces includes that of their potentials, and spectra wouldn't show it as it stands. Members can differ in their site and coverage, and their own records have the known errors."], "members": [{"member": "NF3", "note": "4f7/2 of surface Hf bonded to 6 O, and to F of the species; its sort is unchecked against measurements", "r²SCAN": 0.17, "HSE06": 0.17, "PBEsol": 0.17}, {"member": "ClF3", "note": "4f7/2 of surface Hf bonded to 5 O, and to 2 F of the species; its sort is unchecked against measurements", "r²SCAN": 0.28, "HSE06": 0.3, "PBEsol": 0.26}], "agreement": {"margin": 0.1, "all methods": {"on_each_member's_sign": {"agree": 2, "disagree": 0}, "on_each_pair's_order": {"agree": 0, "disagree": 0, "too_close_to_tell": 1}}, "HSE06 against r²SCAN": {"on_each_member's_sign": {"agree": 2, "disagree": 0}, "on_each_pair's_order": {"agree": 1, "disagree": 0}, "mean_difference": 0.01, "mean_absolute_difference_as_percent_of_the_mean_size": 4.4, "mean_absolute_difference_in_changes_between_members_as_percent_of_their_mean_size": 18.2}, "PBEsol against r²SCAN": {"on_each_member's_sign": {"agree": 2, "disagree": 0}, "on_each_pair's_order": {"agree": 0, "disagree": 0, "too_close_to_tell": 1}, "mean_difference": -0.01, "mean_absolute_difference_as_percent_of_the_mean_size": 4.4, "mean_absolute_difference_in_changes_between_members_as_percent_of_their_mean_size": 18.2}}}]}